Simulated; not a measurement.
{"material": "amorphous Si₃₀Zr₁₁Te₅₉ oxide", "family": "optical oxide films and glasses", "design": {"base": "Te", "second": "Si", "second_percent": 30, "third": "Zr", "third_percent": 11, "fourth": null, "fourth_percent": 0}, "nominal_atomic_percent": {"O": 66.67, "Si": 10.0, "Te": 19.67, "Zr": 3.67}, "method": "The learned potential PET-MAD-S 1.6 cooled 6 melts of about 100 atoms (starting temperature 3300 to 3700 K) at 74 to 80 K/ps, with its pressure corrected to DFT's, to 45% of their starting temperature, and then to 300 K in a few ps. r²SCAN+rVV10 then relaxed each glass's atoms and volume at 0 K. Springs kept the hot anions from pairing. So fast a quench leaves more disorder than a real glass has, and the composition may really crystallise or unmix. VASP then calculated the cells in r²SCAN+rVV10 at one k-point, without spin. A cell counts as relaxed if no force is over 0.15 eV/Å. A learned potential proposes how the ions follow a strain or a field, and directions in which it slides are pinned. That can leave one cell's modulus a fifth too high. The moduli are Voigt's averages, an upper bound. Neighbours are counted within 1.32 times the cation's usual distance to its three nearest anions, and their means are over the cations. The mean bond length averages each kind of bond's median. The formation energy is from the elements' crystals and molecules, whose runs had their own cutoff and k-meshes, with no correction. The electrons' responses are plain r²SCAN's. The spectrum is of independent electrons on a finer mesh, with the empty bands raised by HSE06's shift. Tauc's line is fitted where α is 30,000 to 200,000 per cm, and no gap is given where it ends well below the cells' lowest transitions. The index is at 633 nm, from ε∞ in a finite field, with that spectrum's dispersion.", "check_against_measurements": {"summary": "Against measurements on dense films and bulk glasses of oxides and oxynitrides, this method's mean error, and its root-mean-square error in a change, were: density 1% low and 5% (45 cases); Young's modulus 18% low and 21% (29 cases); index 1% high and 3% (34 cases); dielectric constant κ 3% low and 37% (76 cases); Tauc gap 13% low and 23% (31 cases, and 1 with no value). Over amorphous materials of all sorts, they were 1% high and 2% for 50 bond lengths, and 1% high and 13% for 53 coordination numbers. No formation energy or thermal conductivity was compared.", "properties": {"density": {"bar": "met", "least_change_taken_as_resolved": "12%"}, "Young's modulus": {"bar": "missed, with an error in a change of 21% (23% among films), against a bar of 11% and 64% for predicting no change", "least_change_taken_as_resolved": "26%"}, "refractive index": {"bar": "missed, with an error in a change of 4.1% among films, against a bar of 3.5% and 19% for predicting no change", "least_change_taken_as_resolved": "7%"}, "dielectric constant κ": {"bar": "missed, with an error in a change of 37% (45% among films), against a bar of 15% and 90% for predicting no change", "least_change_taken_as_resolved": "57%"}, "Tauc gap": {"bar": "missed, with an error in a change of 23%, against a bar of 9% and 39% for predicting no change", "least_change_taken_as_resolved": "26%"}, "mean bond length": {"bar": "missed, with an error in a change of 2.7% among films, against a bar of 2% and 22% for predicting no change", "least_change_taken_as_resolved": "4%"}, "mean coordination number": {"bar": "missed, with an error in a change of 13% (15% among films), against a bar of 10% and 69% for predicting no change", "least_change_taken_as_resolved": "17%"}}}, "density_g_per_cm3": {"mean": 4.675, "standard_error": 0.03, "cells": 6}, "youngs_modulus_gpa": {"mean": 56.427, "standard_error": 1.637, "cells": 5}, "refractive_index": {"mean": 1.975, "standard_error": 0.013, "cells": 4}, "static_dielectric_constant": {"mean": 14.624, "standard_error": 0.401, "cells": 4}, "tauc_gap_ev": {"mean": 3.877, "standard_error": 0.03, "cells": 4}, "mean_coordination": {"mean": 4.274, "standard_error": 0.03, "cells": 6}, "mean_bond_length_angstrom": {"mean": 1.888, "standard_error": 0.004, "cells": 6}, "formation_energy_ev_per_atom": {"mean": -1.913, "standard_error": 0.012, "cells": 6}, "reuss_lower_bound_on_youngs_modulus_gpa": 47.62, "neighbours": {"O": {"Si": {"number": 0.597, "median_distance_angstrom": 1.627}, "Te": {"number": 1.189, "median_distance_angstrom": 1.952}, "Zr": {"number": 0.351, "median_distance_angstrom": 2.114}}, "Si": {"O": {"number": 4.0, "median_distance_angstrom": 1.627}}, "Te": {"O": {"number": 4.017, "median_distance_angstrom": 1.952}}, "Zr": {"O": {"number": 6.409, "median_distance_angstrom": 2.114}}}, "spectrum": {"note": "Near and below the gap it includes the defect states that so fast a quench leaves.", "photon_energy_ev": [2.9, 3.4, 3.9, 4.4, 4.9, 5.4, 5.9, 6.4, 6.9], "epsilon_2": [0.0, 0.0, 0.03, 0.39, 1.323, 2.306, 3.225, 3.978, 4.306]}, "notes_on_the_results": {"remarks": ["Cell 4 gave no elastic constants. They came out unstable, which this method's noise can cause.", "HSE06's highest filled and lowest empty levels at Γ, which may be a defect's, lie 4.06, 3.65, 3.73, 4.10 eV apart in the cells. It puts the six levels on each side of the gap 0.92 eV further apart, on average, than r²SCAN does.", "Tauc's line is fitted to the cells' mean r²SCAN spectrum of independent electrons, raised by that much, where α is 30,000 to 200,000 cm⁻¹. α first reaches 10,000 cm⁻¹ at 4.05 eV and 100,000 cm⁻¹ at 4.80 eV.", "The cells' own indices are 2.002, 1.991, 1.950, 1.955, and those cells' mean density is 4.660 g/cm³."]}, "run_times": ["melt and quench on the learned potential PET-MAD-S 1.6 (with VASP's single points, to correct its pressure), 6 runs (99 to 102 atoms): 6,753 to 12,960 s each on 4 vCPUs (AMD EPYC).", "r²SCAN+rVV10 relaxation in VASP, 6 runs (99 to 102 atoms): 367 to 1,120 s each on 16 vCPUs (AMD EPYC, Intel Xeon).", "r²SCAN response to a field in VASP, 4 runs (99 to 102 atoms): 784 to 1,377 s each on 16 vCPUs (AMD EPYC, Intel Xeon).", "r²SCAN+rVV10 force constants in VASP, 4 runs (99 to 102 atoms): 440 to 617 s each on 16 vCPUs (AMD EPYC, Intel Xeon).", "r²SCAN+rVV10 elastic constants in VASP, 5 runs (99 to 102 atoms): 625 to 953 s each on 16 vCPUs (AMD EPYC, Intel Xeon).", "HSE06 levels in VASP, 4 runs (99 to 102 atoms): 185 to 220 s each on 16 vCPUs (AMD EPYC, Intel Xeon).", "r²SCAN optical spectrum in VASP, 4 runs (99 to 102 atoms): 656 to 799 s each on 16 vCPUs (AMD EPYC, Intel Xeon).", "r²SCAN response to a field in VASP (again, by damped steps, as the Born charges had missed their sum rule) (102 atoms): 3,113 s on 16 vCPUs (AMD EPYC).", "r²SCAN+rVV10 elastic constants in VASP, with no result: 1,419 s on 16 vCPUs (AMD EPYC)."]}